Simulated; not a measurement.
{"formula": "BaNi2As2", "space_group": "I4/mmm", "property": "surface energy and work function", "of": {"face": "(1 0 1)", "termination": "As, with Ni at 0.37 Å beneath it as cut"}, "method": {"name": "r²SCAN on a slab", "program": "dft", "known_error": "In our r²SCAN tests, work functions were 0.2 eV too low on average and up to 0.7 (37 faces of 16 crystals), and five elements' mean surface energies within 21% of measurement; compounds' are untested."}, "notes": ["Those differ slightly, which adds to the error of any difference between the runs, and can by itself fail a check.", "The slab has no spin, so any moment that Ni would take up at the face is left out.", "The surface stress is rough: in our test on one face of a metal, it went from 0.8 to 1.9 N/m with the mesh and the thickness.", "The cut breaks 15.4 Ba–As (3.44 Å), 7.7 Ni–As (2.34 Å) and 7.7 Ni–Ni (2.89 Å) bonds per nm², for the two new faces together.", "The slab is bare and stoichiometric. A learned potential (PET-OMat) chose its cut and starting positions, from which r²SCAN relaxed it, with its middle held. A reconstruction may have been missed, and no other thickness was tried."], "values": {"surface_energy_J_per_m2": 0.73, "work_function_eV": 4.13, "tensile_surface_stress_averaged_over_directions_N_per_m": 1.2, "outer_atoms_move_out_from_slab_middle_A": {"As": 0.05}}, "structure": {"cell": {"a": 4.089, "c": 12}, "sites": [["Ba", "2a", 0, 0, 0], ["Ni", "4d", 0, 0.5, 0.25], ["As", "4e", 0, 0, 0.3444]], "relaxed_in": "r²SCAN", "starting_structure": "a calculated one from the Materials Project", "slab": {"atoms": 20, "thickness_A": 15.5, "surface_cell": {"a": 4.09, "b": 6.66, "gamma": 72.1}}}, "ground_state": {"method": "r²SCAN", "program": "dft", "energy_above_hull_meV_per_atom": 0, "magnetic_order": "none"}, "notes_on_the_results": {"notes": ["Another cut of this face gives 0.78 J/m².", "The remaining notes are on the crystal's structure and ground state.", "The crystal's relaxation began in space group C2/m with 5 atoms in the primitive cell, and ended within 0.03 Å of the higher symmetry of space group I4/mmm."]}, "run_times": {"this_property": ["The learned potential PET-OMat, first guess at the structure, which DFT may not use (5 atoms): 12 s on 4 vCPUs (AMD EPYC).", "The learned potential PET-OMat, screening and relaxations of candidate slabs, 3 runs (at most 112 atoms): from 37 s (1 face) to 3.5 min (12 faces) on 16 vCPUs, summing to 5.1 min.", "r²SCAN relaxation in a fixed cell, 4 runs (cell with vacuum): from 44 s (20 atoms, 54 k-points, 4 steps) to 71 s (30 atoms, 49 k-points, 5 steps) on 16 vCPUs, summing to 4.2 min.", "r²SCAN single point, 7 runs: from 22 s (5 atoms, 2,142 k-points) to 1.8 min (40 atoms, 63 k-points, cell with vacuum) on 16 vCPUs, summing to 6.0 min.", "r²SCAN single point (30 atoms, 100 k-points, cell with vacuum): 2.9 min on 16 vCPUs (AMD EPYC).", "Together these used 4.9 vCPU-hours.", "These runs were for 4 cuts of its faces together."]}}